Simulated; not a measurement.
{"formula": "EuPdCd", "space_group": "Pnma", "property": "surface energy and work function", "of": {"face": "(2 1 0)", "termination": "Pd, with Eu at 0.27 Å beneath it as cut"}, "method": {"name": "r²SCAN on a slab", "program": "dft", "known_error": "In our r²SCAN tests on four faces of Fe and Ni, work functions were 0.25 to 1.0 eV too low, and Fe's mean surface energy matched measurement; other magnets' are untested."}, "notes": ["The slab was started in the crystal's magnetic order, and no other was tried at the face.", "The surface stress is rough: in our test on one face of a metal, it went from 0.8 to 1.9 N/m with the mesh and the thickness.", "The moments are sizes, for each element's outermost atoms, however deep those lie. Each is within a sphere whose radius is about 0.4 of its atom's shortest bond, so a change in that bond at the face changes the value by that alone.", "The cut breaks 12.1 Eu–Cd (3.38 to 3.61 Å), 8.1 Eu–Pd (3.13 to 3.14 Å), 8.1 Pd–Cd (2.83 to 2.87 Å), 2.0 Cd–Cd (3.20 Å) and 2.0 Eu–Eu (3.85 Å) bonds per nm², for the two new faces together.", "The slab is bare and stoichiometric. A learned potential (PET-OMat) chose its cut and starting positions, from which r²SCAN relaxed it. A reconstruction may have been missed, and no other thickness was tried.", "The remaining notes are on the crystal's structure and ground state.", "r²SCAN puts Eu's filled 4f levels too high, which narrows the gap of a compound of divalent Eu or closes it, and its volume can be 5% too small.", "r²SCAN can choose the wrong magnetic order in a metal."], "caution": "The crystal's structure or ground state is in some doubt; see the notes after the results.", "structure": {"cell": {"a": 7.41, "b": 4.372, "c": 8.645}, "sites": [["Eu", "4c", 0.0361, 0.25, 0.181], ["Pd", "4c", 0.2609, 0.25, 0.8725], ["Cd", "4c", 0.1402, 0.25, 0.5619]], "relaxed_in": "r²SCAN", "starting_structure": "a measured one from the Crystallography Open Database", "slab": {"atoms": 48, "thickness_A": 11.3, "surface_cell": {"a": 8.64, "b": 11.46, "gamma": 90.0}}}, "values": {"surface_energy_J_per_m2": 0.78, "work_function_eV": 3.22, "tensile_surface_stress_averaged_over_directions_N_per_m": 0.6, "outer_atoms_move_out_from_slab_middle_A": {"Pd": -0.29}, "moment_within_spheres_of_topmost_atoms_μB": {"Eu": 6.88}, "their_moment_within_spheres_in_the_crystal_μB": {"Eu": 6.81}}, "ground_state": {"method": "r²SCAN", "program": "dft", "energy_above_hull_meV_per_atom": 0, "magnetic_order": "ferromagnetic"}, "notes_on_the_results": {"notes": ["The remaining notes are on the crystal's structure and ground state.", "Learned potentials relaxed some other structures of this formula and put them higher, and DFT didn't calculate them, so one may still be lower."]}, "run_times": {"this_property": ["The learned potential PET-OMat, first guess at the structure, which DFT may not use (12 atoms): 7 s on 4 vCPUs (Intel Xeon).", "The learned potential PET-OMat, screening and relaxations of candidate slabs, 3 runs (at most 96 atoms): from 27 s (1 face) to 2.3 min (13 faces) on 16 vCPUs (Intel Xeon), summing to 3.3 min.", "r²SCAN relaxation in a fixed cell, 4 runs (spin-polarised, cell with vacuum, 4 steps): from 63 s (24 atoms, 45 k-points) to 7.2 min (48 atoms, 20 k-points) on 16 vCPUs, summing to 13 min.", "r²SCAN single point, 7 runs (spin-polarised): from 77 s (12 atoms, 819 k-points) to 5.1 min (48 atoms, 35 k-points, cell with vacuum) on 16 vCPUs (Intel Xeon), summing to 20 min.", "Together these used 9.6 vCPU-hours.", "These runs were for 4 cuts of its faces together."]}}